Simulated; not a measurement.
{"film": "RuSi", "face": "CsCl-type RuSi(110)", "precursor": "Ru(acac)3", "co_reactants": ["SiH4"], "abbreviations": {"Hacac": "acetylacetone (enol), C5H8O2", "acac": "acetylacetonate, C5H7O2"}, "about": "A calculated cycle of thermal atomic layer deposition (ALD), in growth on one face of the film itself, so it says nothing of nucleation on another material. Its values are calculated, and use a measurement only where they say so. The precursor and the process may never have been tried, and volatility wasn't calculated. * marks an adsorbed species, (g) a gas and (s) a solid. Formulas show which atoms are joined, and no multiple bonds.", "caveat": "In rev-vdW-DF2's tests of this slab with Cl, CO and an adatom, a finer k-mesh than the energies' moved an energy of adsorption by up to 0.03 eV (1.5%), a wider cell (where the site was the same) by 0.02 eV (1.1%), and more held layers by 0.04 eV (2.2%), where the percentages are of those energies' mean size. The film is taken to be this form of the crystal, though it may grow in another, or be amorphous.", "series": ["Thermal ALD on CsCl-type RuSi(110) with SiH4, in which the metal's precursor changes", "Thermal ALD on CsCl-type RuSi(110) from Ru(acac)3, in which the co-reactant changes", "Thermal ALD from Ru(acac)3 and SiH4, in which the film or its face changes"], "conditions": "Ru(acac)3 at 10 Pa for 2 s, then SiH4 at 100 Pa for 10 s, each followed by 5 s in vacuum.", "method": {"slab": "The slab was cut from the crystal at rev-vdW-DF2's lattice (a = 2.931 Å), and is 6.3 Å thick, with its lowest 50% of atoms held and Ru and Si outermost. In rev-vdW-DF2 it had the lowest surface energy of 8 endings of 5 low-index faces that aren't polar, each in its smallest cell, at chemical potentials midway between those of the film's equilibria with its two neighbouring solids.", "dft": "Plane-wave PAW DFT in our DFT code. Each adsorbed fragment and each step was calculated alone on a slab about 11 to 14 Å wide. Learned potentials proposed poses and paths, and rev-vdW-DF2 gave the structures and the adsorbates' harmonic vibrations. r²SCAN+rVV10, optB88-vdW and RPBE are single points on those. optB88-vdW is close kin to rev-vdW-DF2, so their agreement shows little. RPBE has no dispersion, and can leave a molecule unbound on those structures, which acts as a false barrier to its landing, so its kinetics means little for bulky precursors.", "network": "The steps were listed by rule: the loss of each ligand, the scissions of small fragments, chosen transfers of H and of ligands, and the ways to volatile products. A step outside that list may be faster. A metal complex or silane that any of our cycles doses is taken only in the pose in which it lands, even where a step makes it on the face. Some have a form that is lower by 0.2 to about 2 eV, so such a step can be far too slow. A larger ligand breaks down only by the one or two routes that a rough search with the learned potential PET-MAD found easiest, and takes H in one order. That choice matters: for one Ru precursor, adding other cycles' carbon fragments cut the growth 7 to 600 times, and the precursor's own deposition thousands of times.", "rates": "Harmonic transition-state theory, on the adsorbates' own modes less a saddle's lowest, with those under 50 cm⁻¹ raised to that, and ideal gases with their full entropy. There's no tunnelling, and equivalent paths count once. Diffusion and a molecule's landing in its adsorbed state are assumed to have no barrier. An atom joins or leaves a solid, with no barrier, as a bare adatom. On a flat face a lone one usually lies well above the solid, so the last ligand may leave more easily at a real step or island. A metal atom can also do so with one of the face's O, as at a kink, and in a further run with one halogen. Either can give etching, which may or may not be real. Where DFT's layers of a compound film's own elements, or of Al or Zn, gather into islands, atoms also pass straight between those and the solids, which can speed etching as well as growth, though a step's values are a lone adatom's. Other atoms first have to leave theirs.", "simulation": "Our own mean-field rate equations, with 15 sites a nm² and nothing fitted to measurements, ran from the clean face for up to 100 cycles. Residues can go on building up for thousands, so even a growth that isn't marked as still changing may later fall, or stop. By-products never return, one with a metal, Si or B but no C or H leaves no faster than its vapour pressure in that functional allows (where it isn't also a reactant, and the calculated solids and 100 Pa of O2 can make it up; RPBE's is often many powers of ten above the others', and can give false etching), and the face keeps its structure. In a cycle, residues stay on top and block the face, and a solid that their chemical potentials favour is only noted. The precursor was also run by itself, on the steps that all its cycles on this face share, and once more with its metal's carbides, nitrides, oxides and phosphides free to grow and one atomic layer of the film within reach. Any carbon of its own can also become graphite, with no barrier, in a third such run, and in no other. In those three its own O, and its N except on a nitride, are crowded as its other fragments are. No other solid has a surface of its own, so the model can miss the growth of an oxide that ends a real window. The cycles ended sooner only where they repeated exactly, or were very slow to integrate. Any others are marked as still changing if their deposit varied by over 5% plus 0.005 atoms a nm² in the last 30, unless they swing. A swing's mean can depend on the time steps. The metal and each calculated compound of the film's two elements can grow, with no barrier to nucleation or to mixing, though a bare metal atom reaches a compound only through its pure solid, and one atomic layer of the earlier film can react in each cycle, or in the whole of a reactant's run by itself. Many windows rest on that depth. Si or B that nothing takes up stays adsorbed, so its dose limits itself by assumption. Bare foreign adatoms that are under 1e-20 a site name no solid, unless the face also holds islands of them, or bare carbon chains.", "crowding": "A fragment's binding weakens as in DFT's layers of it, or of one with the same two or more atoms other than H, and steeply beyond the densest, which a small cell can make too sharp for a large ligand. Any other, and NH3, is raised by the layer's spreading pressure times its van der Waals footprint, and if it's volatile by at most its binding. Any attraction in DFT's layers is left out, unless single atoms gather into islands. A gas with a calculated vapour pressure counts as volatile above 1e-4 Pa, a sharp switch that can itself start or stop the growth. Only this cycle's own layers lend their curves, so another cycle on this face may crowd the same fragment differently. A molecule that may lie on top of the layer takes almost no room, so one that evaporates slowly can pile up past a layer. A metal complex's saddle is raised as its reactants are, and any other by the mean of its two sides. There are no hydrogen bonds between unlike species, so NH3 and H2O are hindered too much. In 5678 of our rev-vdW-DF2 calculations of a fragment or a saddle in a layer of another, made after this rule was chosen, the mean rise was 0.52 eV, and 0.80 eV by this rule, whose mean error was 0.50 eV (77% of the rises' mean size). 40% of those layers were of O, CO, Cl or F, and 75% on pure metals. A full layer can jam, since a step's products need their whole size in it, which can give a false lack of growth. Growth can be very sensitive to those sizes: making one residue 7% smaller cut one cycle's a hundredfold, and giving fragments that differ only in H their own sizes, in place of one, moved some onsets by over 200 K, in several functionals alike. The model also assumes that H crowds only H, that bare metal atoms crowd only each other, that a co-reactant's own O, N, halogen, Si, B, Al or Zn species crowd only each other (but for O beside a halide or oxide precursor), and that all the rest crowd each other. In DFT's layers those groups do crowd each other. The assumption stands in for a real layer's defects and for reactions on top of it, so the groups' amounts can add up to more than a real face holds. One further run has a single group. Where a layer was calculated in two cells, and its lone fragment binds more strongly in the wider one than in the narrower, that gain is left out, as is any smaller repulsion."}, "checks_against_measurements": ["This model missed our pass mark against published processes (70% of each outcome right, and temperatures within 50 K, better than guessing their median and 75% in order). So did an earlier version, whose cases guided its changes. It ran at its own doses, on flat faces, and is fitted to no case, but wasn't built blind to any. Growth counted, self-limited or not, at any temperature that the paper tried, unless one foreign solid stayed favoured. The figures are rev-vdW-DF2's. Its new cases are too few for a pass. Of 6 processes that grew the metal, it grew it in 3, but all of those are just old cases with one more dose. In 6 that grew an oxide or a nitride, it grew no metal, but nothing else either. For 7 precursors, its temperatures of decomposition were a mean 219 K from the published ones (42% of the absolute temperature; +162 K with its sign), or 120 K (23%; +40 K) if their carbon can become graphite, against 85 K for guessing their median. Many of the published ones are only upper bounds, and one is disputed. On the old cases, which are no test of the changes, it grew the metal in 19 of the 24 that did (RPBE in 4, and rev-vdW-DF2 in 2 if every adsorbate crowds every other), and wrongly in 3 of the 11 that didn't. It was off by 78 K (16%; +58 K) in 18 lowest reported temperatures of growth, against 47 K for guessing, and by 267 K (50%; +255 K) in 8 of decomposition, or 126 K (24%; +37 K) with graphite, against 86 K. Temperatures outside 50 to 650 °C count as those ends, and without graphite 9 of the 15 precursors didn't decompose below 650 °C. Most of the processes that grew the metal burn the ligands of Ru, Rh or Ir, and none confirms the model's growth from a chloride, or of a silicide or an aluminide.", "Against the tabulated enthalpies of 26 whole reactions of 12 precursors (halides, carbonyls and RuO₄), for each molecule of precursor, the mean absolute error was 1.57 eV (47% of the mean size) in rev-vdW-DF2, 1.59 (47%) in r²SCAN+rVV10, 1.94 (57%) in optB88-vdW and 1.76 (52%) in RPBE. Every one was too far uphill in every method, so the methods' spread doesn't show this error. VASP repeated three of them in all but RPBE, and was a further 0.05 to 0.36 eV uphill (2% to 13% of the error). In rev-vdW-DF2, 93 differences between them of over 0.3 eV (5.1 on average) were 15% off, and 95% had the right sign. So rev-vdW-DF2 missed our pass mark (0.5 eV and 15%). For 3 that burn two precursors' ligands, the mean absolute error was 5.53 eV (8.9% of the mean size) in rev-vdW-DF2, 4.46 (7.1%) in r²SCAN+rVV10, 5.67 (9.1%) in optB88-vdW and 4.88 (7.8%) in RPBE. So rev-vdW-DF2 missed our pass mark (the same).", "Against 15 barriers of small molecules on Ru, Rh, Ir and NiAl, derived from measurements (three are those of functionals that match molecular beams, one of them RPBE), the mean absolute error was 0.41 eV (46% of the mean size) in rev-vdW-DF2, 0.50 (55%) in r²SCAN+rVV10, 0.35 (39%) in optB88-vdW and 0.16 (18%) in RPBE. On average rev-vdW-DF2 put the 7 from the gas 0.56 eV (77%) too low, the 5 splittings on the surface 0.29 eV (31%) too low and the 3 recombinations 0.28 eV (22%) too high. In rev-vdW-DF2, 29 differences between them of over 0.2 eV (0.87 on average) were 58% off, and 86% had the right sign. So rev-vdW-DF2 missed our pass mark (0.2 eV and 25%, with differences under 50% off and 85% right in sign). RPBE met it. Trends between faces are barely tested. No measured case had a halogen, a precursor or a large ligand, or was on Mo or a silicide.", "Against 9 binding energies of H, O and small molecules on Ru, Rh and Ir, derived from measurements, the mean absolute error was 0.33 eV (29% of the mean size) in rev-vdW-DF2, 0.49 (43%) in r²SCAN+rVV10, 0.33 (29%) in optB88-vdW and 0.29 (25%) in RPBE. In rev-vdW-DF2, all of them were too strong. RPBE's error is mostly that of NH₃ and two alkanes, which it binds too weakly or not at all. In rev-vdW-DF2, 7 differences between them of over 0.2 eV (0.61 on average) were 25% off, and 100% had the right sign. So rev-vdW-DF2 missed our pass mark (0.2 eV and 25%, with differences under 50% off and 85% right in sign). Trends between faces are barely tested. No measured case had a halogen, a precursor or a large ligand, or was on Mo or a compound."], "this_network": {"fragments": 68, "steps": {"with a saddle": 94, "with no saddle on their lowest proposed path": 1, "with an estimated top": 3}, "layers": 15}, "how_steps_are_given": "Each functional's list is the reaction energy and the barrier (electronic, in eV), and log10 of the rate constant per second at 200, 300 and 400 °C. All are for the bare face, and count from reactants that lie apart, so crowding changes them. A rate is the constant times each reactant's coverage, and a landing's is for one site at its dose's pressure. The bonds and the prefactor are rev-vdW-DF2's, and the prefactor goes with the electronic barrier at 300 °C. The lists of fastest steps rank only scissions, chosen transfers and desorption, and not additions or most other reverse steps, which may be faster.", "cycle": {"simulation": "rev-vdW-DF2's at 400 °C", "outcome": "no growth of RuSi, with solid SiC favoured", "route": "A closed route for one unit of film, which doesn't run at any useful rate. It's pieced together from the commonest steps in any of that simulation's cycles, with a preference for taking up a co-reactant and for ordinary by-products.", "net": {"reaction": "Ru(acac)3(g) + SiH4(g) → RuSi(s) + 3 CH3CHO(g) + 3 C2H4(g) + 3 CO(g) + 1/2 H2(g)", "electronic energy, and free energy at 200, 300 and 400 °C with each gas at 1 bar, in eV": {"rev-vdW-DF2": [4.51, -1.83, -3.05, -4.26], "r²SCAN+rVV10": [5.25, -1.09, -2.31, -3.52], "optB88-vdW": [4.74, -1.6, -2.82, -4.03], "RPBE": [2.36, -3.98, -5.2, -6.41]}, "agreement": "The functionals agree on the sign at 300 °C, where they differ by up to 2.89 eV, or 86% of its mean size.", "by_other_methods": {"about": "Enthalpy at 298 K, partly from measurement. The gases and the solid's free atoms are in each method, in Gaussians, with rev-vdW-DF2's vibrations. The atoms condense by their elements' measured enthalpies of sublimation (CRC Handbook, 2000), and a compound forms from its elements in rev-vdW-DF2. It has no spin–orbit coupling, whose lowering of a heavy atom would put deposition further downhill. No rate or simulation uses it. Against the tabulated enthalpies of 12 reductions of gaseous halides and oxides by H₂, the mean absolute error was 0.46 eV (20% of the mean size) in ωB97M-V, 0.55 (23%) in ωB97M(2) and 0.35 (15%) in CCSD(T). So ωB97M-V missed our pass mark (0.5 eV and 15%). On the 26 reactions by which the slabs' methods were checked, the mean absolute error was 0.72 eV (21% of the mean size) in ωB97M-V, 0.85 (25%) in ωB97M(2) and 0.32 (9.4%) in CCSD(T). On the 3 that burn ligands, the mean absolute error was 1.68 eV (2.7% of the mean size) in ωB97M-V, 1.68 (2.7%) in ωB97M(2) and 0.32 (2.1%) in CCSD(T) (on the 1 that gave a value). No scored case had Rh or Ir.", "enthalpy_at_25_°C_eV": {"ωB97M-V": 2.6, "ωB97M(2)": 2.86}}}, "doses": [{"dose": "Ru(acac)3", "sum": "Ru(acac)3(g) + 7/2 C2* + Si* → RuSi(s) + 3 CH3CHO(g) + 1/2 H2(g) + 8 CHC* + 3 O*", "steps": [{"step": "Ru(acac)3(g) → Ru(acac)3*", "rev-vdW-DF2": [0.0, 3.6, 3.6, 2.8], "r²SCAN+rVV10": [-1.4, 0.0, 3.6, 3.6, 3.5], "optB88-vdW": [-1.32, 0.0, 3.6, 3.6, 3.3], "RPBE": [2.08, 2.08, -28.8, -24.9, -22.1]}, {"step": "Ru(acac)3* → Ru(acac)2* + acac*", "note": "Its top is the highest of several saddles.", "rev-vdW-DF2": [-1.48, 0.45, 8.8, 9.7, 10.3], "r²SCAN+rVV10": [-1.52, 0.36, 9.8, 10.5, 11.0], "optB88-vdW": [-1.39, 0.41, 9.3, 10.1, 10.6], "RPBE": [-1.03, 0.47, 8.7, 9.6, 10.2], "log10_prefactor": 13.7}, {"step": "Ru(acac)2* → Ru(acac)* + acac*", "note": "Its top is the highest of several saddles.", "rev-vdW-DF2": [0.38, 0.99, 2.4, 4.2, 5.4], "r²SCAN+rVV10": [0.51, 0.95, 2.9, 4.6, 5.8], "optB88-vdW": [0.32, 0.9, 3.4, 5.0, 6.2], "RPBE": [-0.53, 0.86, 3.8, 5.3, 6.4], "log10_prefactor": 12.9}, {"step": "Ru(acac)* → Ru(CH3C(O)CC(CH3)O)* + H*", "rev-vdW-DF2": [0.1, 0.99, 3.3, 4.8, 5.9], "r²SCAN+rVV10": [0.12, 1.11, 2.1, 3.8, 5.1], "optB88-vdW": [0.28, 1.03, 2.8, 4.4, 5.6], "RPBE": [0.83, 1.64, -3.6, -0.9, 1.1], "log10_prefactor": 13.5}, {"step": "Ru(CH3C(O)CC(CH3)O)* → Ru* + CH3C(O)CC(CH3)O*", "rev-vdW-DF2": [0.54, 5.3, 6.6, 7.5], "r²SCAN+rVV10": [0.51, 0.7, 4.9, 6.2, 7.1], "optB88-vdW": [0.28, 0.36, 8.4, 9.1, 9.6], "RPBE": [0.32, 0.63, 5.6, 6.8, 7.6], "log10_prefactor": 12.3}, {"step": "acac* → CH3C(O)CC(CH3)O* + H*", "times": "2", "rev-vdW-DF2": [-0.08, 0.59, 8.6, 9.5, 10.1], "r²SCAN+rVV10": [0.0, 0.64, 8.0, 9.0, 9.7], "optB88-vdW": [-0.17, 0.62, 8.2, 9.2, 9.9], "RPBE": [-0.27, 0.44, 10.2, 10.8, 11.3], "log10_prefactor": 14.7}, {"step": "CH3C(O)CC(CH3)O* → CH3C(C)O* + CH3CO*", "times": "3", "rev-vdW-DF2": [0.5, 1.01, 2.0, 3.8, 5.0], "r²SCAN+rVV10": [0.52, 0.99, 2.2, 3.9, 5.1], "optB88-vdW": [0.61, 1.16, 0.3, 2.4, 3.8], "RPBE": [0.81, 1.55, -3.8, -1.0, 0.9], "log10_prefactor": 12.6}, {"step": "CH3C(C)O* → CH3CC* + O*", "times": "3", "rev-vdW-DF2": [0.02, 0.78, 5.3, 6.7, 7.7], "r²SCAN+rVV10": [-0.2, 0.67, 6.5, 7.7, 8.6], "optB88-vdW": [0.12, 0.88, 4.3, 5.9, 7.0], "RPBE": [0.18, 0.9, 4.0, 5.7, 6.8], "log10_prefactor": 13.6}, {"step": "CH3CC* → CH2CC* + H*", "times": "3", "rev-vdW-DF2": [0.5, 1.27, 0.4, 2.5, 3.9], "r²SCAN+rVV10": [0.56, 1.37, -0.7, 1.6, 3.2], "optB88-vdW": [0.47, 1.31, 0.0, 2.1, 3.6], "RPBE": [0.55, 1.43, -1.3, 1.1, 2.7], "log10_prefactor": 13.6}, {"step": "CH2CC* → CH2C* + C*", "times": "3", "rev-vdW-DF2": [0.08, 1.48, -3.0, -0.3, 1.6], "r²SCAN+rVV10": [-0.04, 1.4, -2.2, 0.3, 2.1], "optB88-vdW": [0.13, 1.59, -4.2, -1.3, 0.7], "RPBE": [0.53, 1.86, -7.1, -3.7, -1.3], "log10_prefactor": 12.6}, {"step": "CH2C* → CHC* + H*", "times": "3", "rev-vdW-DF2": [0.85, 1.44, -0.5, 2.0, 3.7], "r²SCAN+rVV10": [0.84, 1.44, -0.5, 2.0, 3.7], "optB88-vdW": [0.92, 1.54, -1.6, 1.1, 2.9], "RPBE": [0.91, 1.51, -1.3, 1.3, 3.2], "log10_prefactor": 14.6}, {"step": "CH3CO* + H* → CH3CHO*", "times": "3", "rev-vdW-DF2": [0.16, 0.52, 6.7, 7.7, 8.4], "r²SCAN+rVV10": [0.18, 0.5, 6.9, 7.8, 8.5], "optB88-vdW": [0.0, 0.55, 6.3, 7.4, 8.1], "RPBE": [0.1, 0.52, 6.7, 7.7, 8.4], "log10_prefactor": 12.2}, {"step": "CH3CHO* → CH3CHO(g)", "times": "3", "rev-vdW-DF2": [0.74, 0.74, 10.7, 11.9, 12.8], "r²SCAN+rVV10": [0.81, 0.81, 10.0, 11.4, 12.3], "optB88-vdW": [0.85, 0.85, 9.6, 11.0, 11.9], "RPBE": [-0.07, 0.0, 13.0, 13.1, 13.1], "log10_prefactor": 18.5}, {"step": "2 C* → C2*", "times": "3/2", "note": "Its top isn't a converged saddle, but is held where a learned potential's was.", "rev-vdW-DF2": [-0.04, 0.5, 2.7, 4.3], "r²SCAN+rVV10": [0.17, 1.46, -2.1, 0.6, 2.5], "optB88-vdW": [-0.14, 1.2, 0.7, 2.9, 4.4], "RPBE": [-0.55, 1.02, 2.6, 4.4, 5.7], "log10_prefactor": 13.4}, {"step": "C2* + H* → CHC*", "times": "5", "rev-vdW-DF2": [-0.86, 0.71, 5.2, 6.5, 7.4], "r²SCAN+rVV10": [-0.96, 0.75, 4.8, 6.1, 7.1], "optB88-vdW": [-0.74, 0.66, 5.7, 6.9, 7.7], "RPBE": [-0.86, 0.74, 4.8, 6.2, 7.1], "log10_prefactor": 12.7}, {"step": "2 H* → H2*", "times": "1/2", "rev-vdW-DF2": [0.1, 0.2, 10.9, 11.2, 11.5], "r²SCAN+rVV10": [0.07, 0.17, 11.2, 11.5, 11.7], "optB88-vdW": [0.12, 0.24, 10.4, 10.8, 11.2], "RPBE": [0.05, 0.16, 11.3, 11.6, 11.8], "log10_prefactor": 12.9}, {"step": "H2* → H2(g)", "times": "1/2", "rev-vdW-DF2": [0.35, 0.35, 11.5, 12.1, 12.4], "r²SCAN+rVV10": [0.48, 0.48, 10.1, 10.9, 11.4], "optB88-vdW": [0.26, 0.26, 12.5, 12.8, 13.1], "RPBE": [0.13, 0.13, 13.0, 13.1, 13.1], "log10_prefactor": 15.1}, {"step": "Ru* → Ru(s)", "reaction_energy_eV": {"rev-vdW-DF2": -1.86, "r²SCAN+rVV10": -1.65, "optB88-vdW": -1.77, "RPBE": -1.63}}, {"step": "4/3 Ru(s) + Si* → 1/3 Ru4Si3(s)", "times": "3/4", "reaction_energy_eV": {"rev-vdW-DF2": -1.29, "r²SCAN+rVV10": -1.57, "RPBE": -1.47}}, {"step": "Ru4Si3(s) + Si* → 4 RuSi(s)", "times": "1/4", "reaction_energy_eV": {"rev-vdW-DF2": -1.35, "r²SCAN+rVV10": -1.62, "optB88-vdW": -1.16, "RPBE": -1.5}}]}, {"dose": "SiH4", "sum": "SiH4(g) + 8 CHC* + 3 O* → 3 C2H4(g) + 3 CO(g) + 7/2 C2* + Si*", "steps": [{"step": "SiH4(g) → SiH4*", "rev-vdW-DF2": [-1.57, 0.0, 5.2, 5.1, 5.1], "r²SCAN+rVV10": [-1.78, 0.0, 5.2, 5.1, 5.1], "optB88-vdW": [-1.37, 0.0, 5.2, 5.1, 5.1], "RPBE": [-0.94, 0.0, 5.2, 5.1, 5.1]}, {"step": "CHC* → C2* + H*", "times": "5", "rev-vdW-DF2": [0.86, 1.57, -2.7, 0.1, 2.0], "r²SCAN+rVV10": [0.96, 1.71, -4.2, -1.2, 0.9], "optB88-vdW": [0.74, 1.4, -0.9, 1.5, 3.2], "RPBE": [0.86, 1.6, -3.0, -0.2, 1.7], "log10_prefactor": 13.8}, {"step": "C2* → 2 C*", "times": "3/2", "note": "Its top isn't a converged saddle, but is held where a learned potential's was.", "rev-vdW-DF2": [0.04, -0.1, 2.1, 3.7], "r²SCAN+rVV10": [-0.17, 1.29, -0.5, 1.9, 3.5], "optB88-vdW": [0.14, 1.34, -1.0, 1.4, 3.1], "RPBE": [0.55, 1.57, -3.5, -0.6, 1.4], "log10_prefactor": 13.2}, {"step": "SiH4* → SiH3* + H*, with no saddle by assumption", "note": "Many starts of SiH4* fell apart as they relaxed on the learned potential PET-MAD, so the simulation lets it split and rejoin with no saddle, beside any path that has one. DFT didn't test that.", "reaction_energy_eV": {"rev-vdW-DF2": 0.0, "r²SCAN+rVV10": 0.05, "optB88-vdW": -0.03, "RPBE": 0.03}}, {"step": "SiH3* → SiH2* + H*", "rev-vdW-DF2": [0.3, 0.61, 7.8, 8.9, 9.6], "r²SCAN+rVV10": [0.36, 0.72, 6.7, 7.9, 8.8], "optB88-vdW": [0.3, 0.64, 7.5, 8.6, 9.4], "RPBE": [0.33, 0.67, 7.2, 8.4, 9.2], "log10_prefactor": 14.2}, {"step": "SiH2* → SiH* + H*", "rev-vdW-DF2": [0.11, 0.44, 9.3, 10.0, 10.5], "r²SCAN+rVV10": [0.06, 0.43, 9.4, 10.1, 10.6], "optB88-vdW": [0.2, 0.55, 8.2, 9.1, 9.7], "RPBE": [0.21, 0.57, 8.0, 9.0, 9.6], "log10_prefactor": 13.9}, {"step": "SiH* → Si* + H*", "rev-vdW-DF2": [0.17, 0.42, 9.6, 10.3, 10.8], "r²SCAN+rVV10": [0.28, 0.58, 8.0, 9.0, 9.7], "optB88-vdW": [0.19, 0.46, 9.2, 9.9, 10.5], "RPBE": [0.26, 0.51, 8.6, 9.5, 10.1], "log10_prefactor": 14.0}, {"step": "CHC* + H* → CH2C*", "times": "3", "rev-vdW-DF2": [-0.85, 0.59, 6.3, 7.4, 8.2], "r²SCAN+rVV10": [-0.84, 0.6, 6.2, 7.3, 8.1], "optB88-vdW": [-0.92, 0.62, 5.9, 7.1, 7.9], "RPBE": [-0.91, 0.6, 6.2, 7.3, 8.1], "log10_prefactor": 12.6}, {"step": "CH2C* + H* → CH2CH*", "times": "3", "rev-vdW-DF2": [-0.04, 0.21, 10.4, 10.8, 11.1], "r²SCAN+rVV10": [-0.1, 0.21, 10.5, 10.9, 11.1], "optB88-vdW": [-0.03, 0.25, 10.0, 10.4, 10.8], "RPBE": [-0.08, 0.21, 10.4, 10.8, 11.1], "log10_prefactor": 12.7}, {"step": "CH2CH* + H* → C2H4*", "times": "3", "rev-vdW-DF2": [-0.3, 0.6, 6.5, 7.6, 8.5], "r²SCAN+rVV10": [-0.23, 0.73, 5.0, 6.5, 7.5], "optB88-vdW": [-0.39, 0.62, 6.3, 7.5, 8.3], "RPBE": [-0.57, 0.48, 7.8, 8.7, 9.4], "log10_prefactor": 12.9}, {"step": "C2H4* → C2H4(g)", "times": "3", "rev-vdW-DF2": [0.98, 0.98, 6.7, 8.3, 9.5], "r²SCAN+rVV10": [1.08, 1.08, 5.6, 7.4, 8.7], "optB88-vdW": [0.92, 0.92, 7.3, 8.8, 9.9], "RPBE": [0.29, 0.29, 13.0, 13.1, 13.1], "log10_prefactor": 17.0}, {"step": "C* + O* → CO*", "times": "3", "rev-vdW-DF2": [-0.97, 1.85, -6.1, -2.7, -0.3], "r²SCAN+rVV10": [-0.8, 2.07, -8.4, -4.6, -1.9], "optB88-vdW": [-0.95, 1.83, -5.9, -2.5, -0.1], "RPBE": [-1.68, 1.66, -4.0, -1.0, 1.2], "log10_prefactor": 13.6}, {"step": "CO* → CO(g)", "times": "3", "rev-vdW-DF2": [1.77, 1.77, -2.3, 0.8, 3.0], "r²SCAN+rVV10": [1.87, 1.87, -3.4, -0.1, 2.2], "optB88-vdW": [1.72, 1.72, -1.7, 1.3, 3.4], "RPBE": [1.4, 1.4, 1.7, 4.1, 5.7], "log10_prefactor": 16.4}]}]}, "competing_reactions": {"fastest_steps_of_each_reactant_and_ligand": {"Ru(acac)3*": [{"step": "Ru(acac)3* → Ru(acac)3(g)", "rev-vdW-DF2": [10.1, 12.3, 13.1], "r²SCAN+rVV10": [1.4, 1.4, 8.4, 11.0, 12.7], "optB88-vdW": [1.32, 1.32, 9.3, 11.7, 13.1], "RPBE": [-2.08, 0.0, 13.0, 13.1, 13.1], "log10_prefactor": 23.3}, {"step": "Ru(acac)3* → Ru(acac)2* + acac*", "values": "as above"}, {"step": "Ru(acac)3* → Ru(CH3C(O)CC(CH3)O)(acac)2* + H*", "rev-vdW-DF2": [-1.22, 0.84, 6.3, 7.6, 8.6], "r²SCAN+rVV10": [-1.28, 0.92, 5.4, 6.9, 8.0], "optB88-vdW": [-1.29, 0.88, 5.8, 7.2, 8.3], "RPBE": [-0.96, 0.88, 5.8, 7.3, 8.3], "log10_prefactor": 15.0}], "SiH4*": [{"step": "SiH4* → SiH3* + H*, with no saddle by assumption", "values": "as above"}, {"step": "SiH4* → SiH3* + H*", "rev-vdW-DF2": [0.0, 0.35, 10.1, 10.7, 11.2], "r²SCAN+rVV10": [0.05, 0.44, 9.2, 9.9, 10.5], "optB88-vdW": [-0.03, 0.36, 10.1, 10.7, 11.2], "RPBE": [0.03, 0.41, 9.6, 10.3, 10.8], "log10_prefactor": 13.9}, {"step": "SiH4* → SiH4(g)", "rev-vdW-DF2": [1.57, 1.57, -0.4, 2.4, 4.4], "r²SCAN+rVV10": [1.78, 1.78, -2.7, 0.5, 2.8], "optB88-vdW": [1.37, 1.37, 1.7, 4.2, 5.9], "RPBE": [0.94, 0.94, 6.3, 7.9, 9.1], "log10_prefactor": 16.2}], "acac*": [{"step": "acac* → CH3C(O)CC(CH3)O* + H*", "values": "as above"}]}, "the_precursor_alone": {"about": "One dose and purge of the precursor on the clean face at 400 °C, in rev-vdW-DF2's simulation.", "gases_given_off_less_taken_up_per_nm2": {"H2(g)": 2.7, "Ru(acac)3(g)": -0.27, "CO(g)": 0.031, "CH3CHO(g)": 0.027, "C2H2(g)": 0.025}, "left_on_each_nm2": {"C2*": 1.7, "O*": 1.5, "C*": 0.45}, "one_of_its_routes": "3 RuSi(s) + Ru(acac)3(g) → Ru4Si3(s) + 21/2 H2(g) + 15/2 C2* + 6 O*", "steps": [{"step": "Ru(acac)3(g) → Ru(acac)3*", "values": "as above"}, {"step": "Ru(acac)3* → Ru(acac)2* + acac*", "values": "as above"}, {"step": "Ru(acac)2* → Ru(acac)* + acac*", "values": "as above"}, {"step": "Ru(acac)* → Ru(CH3C(O)CC(CH3)O)* + H*", "values": "as above"}, {"step": "Ru(CH3C(O)CC(CH3)O)* → Ru* + CH3C(O)CC(CH3)O*", "values": "as above"}, {"step": "acac* → CH3C(O)CC(CH3)O* + H*", "times": "2", "values": "as above"}, {"step": "CH3C(O)CC(CH3)O* → CH3CCC(CH3)O* + O*", "times": "3", "rev-vdW-DF2": [-0.03, 1.03, 2.1, 3.8, 5.1], "r²SCAN+rVV10": [-0.16, 0.92, 3.2, 4.8, 5.9], "optB88-vdW": [0.05, 1.18, 0.5, 2.5, 4.0], "RPBE": [0.46, 1.62, -4.2, -1.3, 0.7], "log10_prefactor": 12.9}, {"step": "CH3CCC(CH3)O* → CH3C(O)CCCH2* + H*", "times": "3", "rev-vdW-DF2": [0.38, 0.73, 6.2, 7.3, 8.1], "r²SCAN+rVV10": [0.28, 0.63, 7.2, 8.2, 8.9], "optB88-vdW": [0.54, 0.92, 4.2, 5.7, 6.8], "RPBE": [0.58, 0.93, 4.1, 5.6, 6.7], "log10_prefactor": 13.8}, {"step": "CH3C(O)CCCH2* → CH3CCCCH2* + O*", "times": "3", "rev-vdW-DF2": [0.41, 1.15, 1.4, 3.5, 4.9], "r²SCAN+rVV10": [0.35, 1.17, 1.2, 3.3, 4.8], "optB88-vdW": [0.39, 1.1, 2.0, 4.0, 5.4], "RPBE": [0.72, 0.8, 3.0, 4.5], "log10_prefactor": 13.6}, {"step": "CH3CCCCH2* → CH2CCCCH2* + H*", "times": "3", "rev-vdW-DF2": [0.32, 0.78, 5.7, 6.9, 7.8], "r²SCAN+rVV10": [0.28, 0.78, 5.7, 6.9, 7.8], "optB88-vdW": [0.38, 0.89, 4.5, 6.0, 7.0], "RPBE": [0.49, 0.94, 4.0, 5.5, 6.6], "log10_prefactor": 13.8}, {"step": "CH2CCCCH2* → CH2CC* + CH2C*", "times": "3", "rev-vdW-DF2": [-0.22, 0.8, 5.4, 6.8, 7.9], "r²SCAN+rVV10": [-0.19, 0.91, 4.2, 5.9, 7.0], "optB88-vdW": [-0.29, 0.74, 6.0, 7.4, 8.3], "RPBE": [-0.34, 0.67, 6.8, 8.0, 8.9], "log10_prefactor": 13.9}, {"step": "CH2CC* → CH2C* + C*", "times": "3", "values": "as above"}, {"step": "CH2C* → CHC* + H*", "times": "6", "values": "as above"}, {"step": "CHC* → C2* + H*", "times": "6", "values": "as above"}, {"step": "2 C* → C2*", "times": "3/2", "values": "as above"}, {"step": "2 H* → H2*", "times": "21/2", "values": "as above"}, {"step": "H2* → H2(g)", "times": "21/2", "values": "as above"}, {"step": "Ru* → Ru(s)", "values": "as above"}, {"step": "4 RuSi(s) → Ru4Si3(s) + Si*", "times": "3/4", "reaction_energy_eV": {"rev-vdW-DF2": 1.35, "r²SCAN+rVV10": 1.62, "optB88-vdW": 1.16, "RPBE": 1.5}}, {"step": "4/3 Ru(s) + Si* → 1/3 Ru4Si3(s)", "times": "3/4", "values": "as above"}]}, "by_thermodynamics": {"about": "Each reactant's most favourable overall reaction by itself or with the film, whatever its rate, among the calculated solids and this network's gases, by rev-vdW-DF2's free energy at 300 °C.", "Ru(acac)3": {"reaction": "3 RuSi(s) + Ru(acac)3(g) → 3 SiO2(s) + 4 Ru(s) + 39/4 C(s) + 21/4 CH4(g)", "electronic energy, and free energy at 200, 300 and 400 °C with each gas at 1 bar, in eV": {"rev-vdW-DF2": [-15.45, -17.51, -17.87, -18.21], "r²SCAN+rVV10": [-16.21, -18.27, -18.63, -18.97], "optB88-vdW": [-16.52, -18.58, -18.94, -19.27], "RPBE": [-13.16, -15.22, -15.58, -15.92]}, "agreement": "The functionals agree on the sign at 300 °C, where they differ by up to 3.36 eV, or 19% of its mean size."}, "SiH4": {"reaction": "2 RuSi(s) + SiH4(g) → Ru2Si3(s) + 2 H2(g)", "electronic energy, and free energy at 200, 300 and 400 °C with each gas at 1 bar, in eV": {"rev-vdW-DF2": [-0.82, -1.31, -1.4, -1.49], "r²SCAN+rVV10": [-0.67, -1.16, -1.34], "optB88-vdW": [-0.82, -1.3, -1.39, -1.49], "RPBE": [-0.56, -1.05, -1.14, -1.23]}}}, "decomposition_in_the_gas": {"method": "Single points in Gaussian bases in our DFT code, on PBE0-D3(BJ) structures, for the single steps that a search with the learned potential OrbMol-v2 found likeliest. Saddles have transition-state theory's rates, and bonds that break without one a ceiling, from rejoining at every collision. The rates are for 10 Pa of the vapour in 100 Pa of N2, and are forward ones alone, so less is lost where the products rejoin. Surfaces, chains and routes of several steps aren't counted, and can be far faster. Against 5 measured rates of silanes' and aluminium alkyls' eliminations at high pressure, the rates were off by a mean factor of 18.1 in ωB97M-V, 19.8 in PBE0-D3(BJ) and 86.0 in r²SCAN-D4. As free-energy barriers, in ωB97M-V, 8 differences between them of over 0.2 eV (0.68 on average) were 29% off, and 100% had the right sign. So ωB97M-V missed our pass mark (tenfold, with differences under 50% off and 85% right in sign). No transition metal's rate was checked, nor the slowing at low pressure. These rates aren't in the simulation.", "Ru(acac)3": {"fastest_at_400_°C": "Ru(acac)3 → Ru(CH3C(O)CHCO)(acac)2 + CH3", "log10 of a ceiling on the calculated channels' forward rate per second at 200, 300 and 400 °C": {"ωB97M-V": [-11.2, -6.0, -2.2], "PBE0-D3(BJ)": [-10.8, -5.5, -1.7], "r²SCAN-D4": [-7.6, -3.1, 0.1], "ωB97M(2)": [-9.3, -4.5, -1.1]}}, "SiH4": {"fastest_at_400_°C": "SiH4 → SiH2 + H2", "doubts": ["This molecule is one of the check's. At 837 °C and high pressure, ωB97M-V's rate for single molecules is 7.4 times too slow."], "log10 of the calculated channels' forward rate per second at 200, 300 and 400 °C": {"ωB97M-V": [-13.9, -9.4, -6.3], "PBE0-D3(BJ)": [-14.8, -10.2, -6.9], "r²SCAN-D4": [-15.2, -10.5, -7.2], "ωB97M(2)": [-14.9, -10.2, -7.0], "CCSD(T)": [-14.4, -9.8, -6.7]}}}}, "simulated_growth": {"about": "Simulated every 25 °C. Growth is the metal's atoms a nm² in the last cycle, and counts from 0.15. It's unlimited, as in chemical vapour deposition, if it's over 30 or if a dose of the precursor by itself still deposits over a quarter as much after 200 to 1,900 s of it, on the shared steps, which lack any traps or routes that this cycle's add. That deposit may then still be changing, by tenfold or more. What one reactant deposits otherwise is named at about that share, and etching is a net loss of the metal. Such rates assume an endless supply of gas. Self-limited growth needn't be saturated, since the cycle may clear the residues that stop a reactant by itself. A window is where growth is self-limited, the metal's share of the deposit is within 9 at.% of the film's, the precursor doesn't go on depositing with its residues, and no foreign solid is named. One is named only if it's favoured at the end of every dose (in unlimited growth, of the precursor's), among the elements and the incomplete set of compounds, nearly all binary, that were calculated. The face also has to hold over one atom a nm² of each of its foreign elements, even if only in whole ligands, so a solid may be favoured within a window too. Of several, the one that gains most for each of its atoms is named, though another may be more stable. All four functionals put every checked deposition from a halide, a carbonyl or RuO4 too far uphill, by about half of its enthalpy's mean size, so a lack of growth, or etching, may be false even where they agree.", "doubt": "The precursor's carbon has no sink in the model's main runs, so any that stays shuts the face, and limits the growth by assumption. A lack of deposition by the precursor alone, or a window's upper end, is therefore no sign that it's stable. In the other limit, if its carbon can also become graphite with no barrier, which may be too easy, the precursor alone still stops up to 650 °C in rev-vdW-DF2. Other residues, or fragments that don't reach bare C, can still shut the face, so that is no sign of stability either. Near or below the simulated amounts of O*, DFT's layers rebuild the face or react, so their saturation is unsure, and a real face may go on reacting.", "rev-vdW-DF2": {"outcomes": {"50 to 375 °C": "no growth of RuSi, with solid SiO2 favoured", "400 to 650 °C": "no growth of RuSi, with solid SiC favoured"}, "°C": [100, 150, 200, 250, 300, 350, 400], "Ru in a cycle": [0, 0, 0, 0, 0, 0, 0], "Si in a cycle": [0, 0, 0, 0, 0, 0, 0], "Ru from the precursor alone, with no sink for its carbon": [0, 0, 0, 0, 0, 0, 0], "Ru from the precursor alone, if its residues can form solids, and its carbon graphite, with no barrier": [0, 0, 0, 0, 0, 0, 0], "C left in broken ligands by its first dose": [11, 12, 9.3, 9.0, 7.7, 5.4, 3.9], "at_400_°C_where_the_cycles_give_no_growth": {"left_on_each_nm2": {"Si*": 15, "C2*": 3.6, "O*": 0.71, "C*": 0.089}, "most_limiting_step": "None was found within a few cycles, but making C2H2* → C2H2(g) ten times faster both ways helps later. Over the last 20 of 200 more cycles the mean growth is 0.011 with that haste, and 0.00052 without. No other step was followed so long."}}, "r²SCAN+rVV10": {"outcomes": {"50 to 425 °C": "no growth of RuSi, with solid SiO2 favoured", "450 to 650 °C": "no growth of RuSi, with solid SiC favoured"}, "°C": [100, 150, 200, 250, 300, 350, 400], "Ru in a cycle": [0, 0, 0, 0, 0, 0, 0], "Si in a cycle": [0, 0, 0, 0, 0, 0, 0], "Ru from the precursor alone, with no sink for its carbon": [0, 0, 0, 0, 0, 0, 0], "Ru from the precursor alone, if its residues can form solids, and its carbon graphite, with no barrier": [0, 0, 0, 0, 0.011, 0, 0], "C left in broken ligands by its first dose": [13, 13, 8.6, 8.8, 8.7, 7.1, 5.5], "at_400_°C_where_the_cycles_give_no_growth": {"left_on_each_nm2": {"Si*": 15, "O*": 3.0, "C2*": 2.8, "CHC*": 0.16}, "most_limiting_step": "C* + O* → CO*, in the dose and purge of SiH4. Its barrier on the bare face is 2.07 eV. Made ten times faster both ways, it raises the growth a few cycles later from 0.0011 to 0.0053, the most of 2 tried that pile up no residue. Over the last 20 of 200 more cycles the mean growth is 0.0053 with that haste, and 0.0011 without."}}, "optB88-vdW": {"outcomes": {"50 to 425 °C": "no growth of RuSi, with solid SiO2 favoured", "450 to 650 °C": "no growth of RuSi, with solid SiC favoured"}, "°C": [100, 150, 200, 250, 300, 350, 400], "Ru in a cycle": [0, 0, 0, 0, 0, 0, 0], "Si in a cycle": [0, 0, 0, 0, 0, 0, 0], "Ru from the precursor alone, with no sink for its carbon": [0, 0, 0, 0, 0, 0, 0], "Ru from the precursor alone, if its residues can form solids, and its carbon graphite, with no barrier": [0, 0, 0.0057, 0, 0, 0.0056, 0], "C left in broken ligands by its first dose": [12, 11, 8.6, 8.8, 9.0, 8.0, 6.3], "at_400_°C_where_the_cycles_give_no_growth": {"left_on_each_nm2": {"Si*": 14, "C2*": 3.2, "O*": 2.8}, "most_limiting_step": "None was found within a few cycles, but making CHC* + H* → C2H2* ten times faster both ways helps later. Over the last 20 of 200 more cycles the mean growth is 0.00057 with that haste, and 0.00035 without. No other step was followed so long."}}, "RPBE": {"outcomes": {"50 to 650 °C": "no growth of RuSi"}, "°C": [100, 150, 200, 250, 300, 350, 400], "Ru in a cycle": [0, 0, 0, 0, 0, 0, 0], "Si in a cycle": [0, 0, 0, 0, 0, 0, 0], "Ru from the precursor alone, with no sink for its carbon": [0, 0, 0, 0, 0, 0, 0], "Ru from the precursor alone, if its residues can form solids, and its carbon graphite, with no barrier": [0, 0, 0, 0, 0, 0, 0], "C left in broken ligands by its first dose": [0, 0, 0, 0, 0, 0, 0], "at_400_°C_where_the_cycles_give_no_growth": {"left_on_each_nm2": {"Si*": 14}}}, "rev-vdW-DF2, if every adsorbate crowds every other": {"50 to 75 °C": "no growth of RuSi", "100 to 400 °C": "no growth of RuSi, with solid SiO2 favoured", "425 to 650 °C": "no growth of RuSi"}}, "one_simulated_cycle": {"about": "Cycle 100 of rev-vdW-DF2's simulation at 400 °C, on each nm². Only the largest amounts are given.", "doses": [{"dose": "Ru(acac)3", "gases_given_off_less_taken_up": {"H2(g)": 0.016, "CO(g)": 0.0066}, "left_after_its_purge": {"Si*": 15, "C2*": 3.6, "O*": 0.72, "C*": 0.085}, "change_in_solids": {}}, {"dose": "SiH4", "gases_given_off_less_taken_up": {"CO(g)": 0.014, "H2(g)": 0.013}, "left_after_its_purge": {"Si*": 15, "C2*": 3.6, "O*": 0.71, "C*": 0.089}, "change_in_solids": {}}], "atoms_still_piling_up_in_each_cycle": {"C": 0.0087}}, "simulated_window_up_to_400_°C": {"rev-vdW-DF2": "none", "r²SCAN+rVV10": "none", "optB88-vdW": "none", "RPBE": "none", "agreement": "No functional has one.", "rev-vdW-DF2, if every adsorbate crowds every other": "none"}}